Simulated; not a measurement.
{"formula": "Zr6InSn", "space_group": "P-6m2", "property": "Bader charges", "method": {"name": "r²SCAN, with Bader's analysis of the density", "program": "our DFT code", "known_error": "In our tests on over 100 crystals, our DFT code's and VASP's mean charges of an element differed by 0.01 e in the median, and by about 0.3 e at most, in perchlorates, where our DFT code's match a calculation with all the electrons."}, "notes": ["A Bader charge is not an oxidation state: in a salt it's usually smaller, and in an alloy it also counts how the atoms share the space.", "Our own script averages the atoms' charges, and gives any maximum of the density on a bond between two like atoms of a non-metal or metalloid to those atoms.", "Electrons between the atoms, as in an electride, count as an atom's unless the density has a maximum there.", "The values leave out spin–orbit coupling."], "structure": {"cell": {"a": 6.312, "c": 5.188}, "sites": [["Zr", "3j", 0.4978, 0.5022, 0], ["Zr", "3k", 0.8347, 0.1653, 0.5], ["In", "1a", 0, 0, 0], ["Sn", "1d", "1/3", "2/3", 0.5]], "relaxed_in": "r²SCAN", "starting_structure": "a calculated one from the Alexandria database"}, "values": {"mean_charges_e": {"Zr": 0.49, "In": -1.32, "Sn": -1.62}, "mean_basin_volumes_Å3": {"Zr": 20.2, "In": 27.6, "Sn": 29.9}}, "ground_state": {"method": "r²SCAN", "program": "our DFT code", "energy_above_hull_meV_per_atom": 23, "magnetic_order": "none"}, "run_times": {"this_property": ["Our DFT code, r²SCAN single point with Bader charges (8 atoms, 640 k-points): 28 s on 4 vCPUs (AMD EPYC)."]}}